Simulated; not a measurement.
{"formula": "Ta2Co2In", "space_group": "P4/mbm", "property": "Bader charges", "method": {"name": "r²SCAN, with Bader's analysis of the density", "program": "our DFT code", "known_error": "In our tests on over 100 crystals, our DFT code's and VASP's mean charges of an element differed by 0.01 e in the median, and by about 0.3 e at most, in perchlorates, where our DFT code's match a calculation with all the electrons."}, "notes": ["A Bader charge is not an oxidation state: in a salt it's usually smaller, and in an alloy it also counts how the atoms share the space.", "Our own script averages the atoms' charges, and gives any maximum of the density on a bond between two like atoms of a non-metal or metalloid to those atoms.", "Electrons between the atoms, as in an electride, count as an atom's unless the density has a maximum there.", "The values leave out spin–orbit coupling.", "The remaining notes are on the crystal's structure and ground state.", "r²SCAN puts the magnetic metals Cr, Fe and Co too low in energy beside many of their compounds, so one that has been made can seem unstable, most of all where that element is among its competing phases.", "r²SCAN can give a metal moments that are too large, or that the real one lacks, and can choose the wrong order."], "values": {"mean_charges_e": {"Ta": 1.08, "Co": -1.03, "In": -0.11}, "mean_basin_volumes_Å3": {"Ta": 14.7, "Co": 14.4, "In": 18.4}}, "structure": {"cell": {"a": 7.049, "c": 3.084}, "sites": [["Ta", "4g", 0.1638, 0.6638, 0], ["Co", "4h", 0.3709, 0.8709, 0.5], ["In", "2b", 0, 0, 0.5]], "relaxed_in": "r²SCAN", "starting_structure": "a calculated one from the Alexandria database"}, "ground_state": {"method": "r²SCAN", "program": "our DFT code", "energy_above_hull_meV_per_atom": 67, "magnetic_order": "antiferromagnetic"}, "run_times": {"this_property": ["Our DFT code, r²SCAN single point with Bader charges (10 atoms, 550 k-points, spin-polarised): 61 s on 16 vCPUs (AMD EPYC)."]}}